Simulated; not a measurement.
{"formula": "Pb3O2(SO4)", "space_group": "P2_1/m", "property": "electronic permittivity and Born charges", "method": {"name": "HSE06 perturbation theory, with the ions held, on the structure from r²SCAN+rVV10", "program": "dft", "known_error": "In our tests of HSE06 on 19 crystals without moments, the electronic permittivity was typically 2% from the measured one, and at worst 35% too low."}, "notes": ["The indices and the reflectance, at normal incidence, hold well below the gap and above the vibrations, and the polarisability is by Clausius and Mossotti's relation. A single permittivity is a mean over directions, and the single index and the reflectance follow from the mean electronic permittivity. The principal indices are listed lowest first, and the birefringence is their spread.", "Tensors have x along a and y in the plane of a and b, and a Born tensor is that of the atom at its site's listed position, with a row for each direction of the field. An element's sites are numbered in the structure's order.", "The structure's stability wasn't tested in HSE06.", "The values leave out spin–orbit coupling.", "The remaining notes are on the crystal's structure and ground state.", "The gap in r²SCAN+rVV10 is typically 20 to 30% too narrow, by our tests.", "With spin–orbit coupling a gap in r²SCAN+rVV10 is usually too narrow, so it needn't be nearer the real one than the gap without."], "values": {"electronic_permittivity": 4.17, "refractive_index": 2.04, "principal_refractive_indices": [1.95, 2.088, 2.088], "birefringence": 0.138, "reflectance_below_the_gap": 0.117, "electronic_polarisability_Å3_per_formula_unit": 19.7, "electronic_permittivity_tensor": [[4.36, 0, 0.05], [0, 4.36, 0], [0.05, 0, 3.81]], "born_charges_e": [{"site": "Pb1", "mean": 2.96, "tensor": [[3.09, 0, 0.44], [0, 3.42, 0], [0.35, 0, 2.38]]}, {"site": "Pb2", "mean": 3.12, "tensor": [[2.54, 0, 0.15], [0, 3.34, 0], [0.25, 0, 3.48]]}, {"site": "Pb3", "mean": 2.96, "tensor": [[3.47, 0, 0.21], [0, 3.3, 0], [0.11, 0, 2.1]]}, {"site": "S", "mean": 4.04, "tensor": [[4.13, 0, -0.48], [0, 3.65, 0], [-0.09, 0, 4.36]]}, {"site": "O1", "mean": -2.01, "tensor": [[-2.38, 0, 0.55], [0, -1.31, 0], [0.59, 0, -2.36]]}, {"site": "O2", "mean": -1.87, "tensor": [[-1.33, 0, -0.49], [0, -1.44, 0], [-0.61, 0, -2.83]]}, {"site": "O3", "mean": -2.7, "tensor": [[-2.74, 0.24, 0], [0.38, -3.28, -0.31], [0.06, -0.3, -2.08]]}, {"site": "O4", "mean": -1.9, "tensor": [[-2.02, 0.62, -0.19], [0.55, -2.2, 0.32], [-0.35, 0.26, -1.49]]}]}, "structure": {"cell": {"a": 7.12, "b": 5.747, "c": 7.996, "beta": 101.55}, "sites": [["Pb", "2e", 0.0829, 0.25, 0.373], ["Pb", "2e", 0.225, 0.25, 0.8473], ["Pb", "2e", 0.6035, 0.25, 0.4166], ["S", "2e", 0.6993, 0.25, 0.859], ["O", "2e", 0.8216, 0.25, 0.726], ["O", "2e", 0.8241, 0.25, 0.0294], ["O", "4f", 0.1762, 0.0011, 0.6198], ["O", "4f", 0.4267, 0.5412, 0.1653]], "relaxed_in": "r²SCAN+rVV10", "starting_structure": "a measured one from the Crystallography Open Database"}, "ground_state": {"method": "r²SCAN+rVV10", "program": "dft", "energy_above_hull_meV_per_atom": 4, "magnetic_order": "none"}, "run_times": {"this_property": ["HSE06 single point (20 atoms, 8 k-points): 16 s on 16 vCPUs (AMD EPYC).", "HSE06 DFPT permittivity and Born charges with their ground state (20 atoms, 8 k-points, further k-points of its own for the field's response): 91 s on 16 vCPUs (AMD EPYC).", "Together these used 29 vCPU-minutes."]}}